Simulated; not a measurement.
{"formula": "Ti3PdIn4", "space_group": "P4/mmm", "property": "orbital make-up of the electronic states", "method": {"name": "r²SCAN, with Löwdin's projections of the states", "program": "our DFT code", "known_error": "In our tests on 61 crystals, our DFT code and VASP agreed within 0.05 eV on a centre and 1 point on a share nine times in ten, but another choice of orbitals often changes a share by 10 to 60% of itself, and typically moves a centre by 0.1 eV, or by 0.3 for an early metal's d and 0.7 for a metal's p."}, "notes": ["Our DFT code projects the states on free atoms' orbitals, made orthogonal by Löwdin's method, and our own script averages over energy, so counts and shares are approximate.", "A shell's centre is the mean energy of the middle 80% of its filled states, over all its element's atoms, and its marks are the means around their 10% and 90% points. Its count includes its share of the bonds, so a formally empty shell has one too.", "Energies are from the Fermi level, and states are counted down to −12 eV, or −17 for Ti 3d, In 5s and In 5p. A shell may have gaps between its marks, so its centre is a mean and needn't be a level. Weight in a distant band can pull a mark far out, and the centre too.", "Densities of states are of both spins, and are converged to about 5%, except beside narrow peaks and in dips. Those at the Fermi level are averaged over about 0.1 eV, so beside a steep edge they take in its tail.", "The rest of the states lies in shells that aren't named, such as most elements' outer s, or in no orbital, as between the atoms. Most metals' empty p shells aren't projected on, so their neighbours' counts and shares take in part of that weight.", "These states are calculated without spin–orbit coupling, which would split In 5p.", "The remaining notes are on the crystal's structure and ground state.", "r²SCAN can give a metal moments that are too large, or that the real one lacks, and can choose the wrong order."], "values": {"filled_shells": {"Ti 3d": {"electrons_per_atom": 2.9, "centre_eV": -1.22, "lower_mark_eV": -3.7, "upper_mark_eV": -0.3}, "Pd 4d": {"electrons_per_atom": 9.4, "centre_eV": -3.2, "lower_mark_eV": -4.8, "upper_mark_eV": -1.7}, "In 5s": {"electrons_per_atom": 1.1, "centre_eV": -6.32, "lower_mark_eV": -8.9, "upper_mark_eV": -2.7}, "In 5p": {"electrons_per_atom": 2.4, "centre_eV": -3.24, "lower_mark_eV": -7.2, "upper_mark_eV": -0.9}}, "states_at_the_fermi_level_per_eV_per_atom": 0.55, "mean_states_per_eV_per_atom_in_ranges_from_the_fermi_level": {"−1.5 to 0 eV": 0.75, "−0.3 to 0 eV": 0.63, "0 to 0.3 eV": 0.53, "0 to 1.5 eV": 0.71}, "shares_at_the_fermi_level_percent": {"Ti 3d": 72, "In 5p": 17, "Pd 4d": 4, "In 5s": 1, "the rest": 5}, "states_at_the_fermi_level_per_eV_per_atom_of_its_element": {"Ti 3d": 1.06, "Pd 4d": 0.2, "In 5s": 0.013, "In 5p": 0.19}}, "structure": {"cell": {"a": 3.04, "c": 16.239}, "sites": [["Ti", "1a", 0, 0, 0], ["Ti", "2g", 0, 0, 0.2605], ["Pd", "1b", 0, 0, 0.5], ["In", "2h", 0.5, 0.5, 0.1299], ["In", "2h", 0.5, 0.5, 0.387]], "relaxed_in": "r²SCAN", "starting_structure": "a calculated one from the Alexandria database"}, "ground_state": {"method": "r²SCAN", "program": "our DFT code", "energy_above_hull_meV_per_atom": 27, "magnetic_order": "antiferromagnetic"}, "notes_on_the_results": {"notes": ["Within 1.5 eV of the Fermi level the density of states, per eV and atom and averaged over about 0.1 eV, is highest (1.56) at the upper end of that range. Within 1.5 eV of the Fermi level it is lowest (0.39) at +0.75 eV."]}, "run_times": {"this_property": ["Our DFT code, r²SCAN single point with density of states (16 atoms, 8×8×8 k-mesh, 16×16×16 k-mesh for the density of states, spin-polarised): 99 s on 16 vCPUs (AMD EPYC)."]}}